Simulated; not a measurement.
{"formula": "MgPdPt4", "space_group": "P2_1/m", "property": "optical response and colour of a metal", "method": {"name": "r²SCAN", "program": "dft", "known_error": "In our tests on 21 metals, its reflectance near 633 nm missed the measured one by 4 percentage points in the median, but by 19 to 28 in copper, TiN and AuAl₂, and in an earlier test by 38 in VN."}, "notes": ["The spectrum is that of independent particles, without local fields or spin–orbit coupling. The free electrons' damping isn't calculated, but taken as 0.1 eV. The transitions between bands are smeared by 0.1 eV, and their lifetimes, which would smooth peaks and dips, are left out.", "A reflectance is a flat surface's at normal incidence, and the colour is that of its mirror reflection in daylight. They and ε are means over polarisations. The film is free-standing and has that mean ε, and the sunlight is AM1.5G. The sphere is far smaller than the wavelength, and a value for a range is a mean over photon energy.", "The lowest plasmon is taken as the first energy at which ε₁ rises through zero with an ε₂ under 2, or under 5 if that zero is sharp."], "structure": {"cell": {"a": 4.859, "b": 5.497, "c": 7.058, "beta": 103.88}, "sites": [["Mg", "2e", 0.2863, 0.25, 0.3371], ["Pd", "2e", 0.7102, 0.25, 0.6583], ["Pt", "2a", 0, 0, 0], ["Pt", "2e", 0.4968, 0.25, 1.0011], ["Pt", "4f", 0.2099, 0.5031, 0.6703]], "relaxed_in": "r²SCAN", "starting_structure": "a calculated one from the Alexandria database"}, "values": {"unscreened_plasma_energy_of_free_electrons_eV": 4.38, "least_unscreened_plasma_energy_over_polarisations_eV": 3.53, "polarisation_of_plasmon_and_onset": "in the direction in which the crystal conducts best", "lowest_plasmon_eV": null, "interband_onset_eV": null, "reflectance_percent": {"450 nm": 60, "550 nm": 67, "633 nm": 71, "650 nm": 72}, "permittivity_at_633_nm": {"ε1": -15, "ε2": 19}, "interband_ε2": {"0.5 eV": 145, "0.75 eV": 80, "1 eV": 55, "1.25 eV": 38, "1.5 eV": 29, "2 eV": 18, "3 eV": 12, "5 eV": 5.0}, "plasmonic_quality_−ε1/ε2_at_633_nm": 0.8, "colour_CIELAB": {"L*": 85, "a*": 1, "b*": 6, "C*": 6}, "sunlight_absorbed_by_an_opaque_piece_percent": 27, "daylight_through_a_10_nm_film_percent": 24, "width_of_hyperbolic_range_eV": 0.0, "absorption_of_a_small_sphere_in_water_um2_per_um3": {"400 to 700 nm": 16, "700 to 1350 nm": 3.0}, "mean_interband_ε2_from_800_to_2500_nm": 62}, "ground_state": {"method": "r²SCAN", "program": "dft", "energy_above_hull_meV_per_atom": 53, "magnetic_order": "none"}, "notes_on_the_results": {"notes": ["The free electrons' plasma energy is 4.38 eV (5.3 along b, 4.1 at 5° from a and 3.5 nearly perpendicular to the ab plane). The plasmon is given for light polarised in the direction in which the crystal conducts best. That polarisation's ε₁ first rises through zero at 6.02 eV, but with an ε₂ of 4.2 that is too damped to count as a plasmon. With such a loss a zero counts only if its width is under a fifth of its energy, and this one's width is 5.42 eV. That polarisation has no plasmon up to 24 eV.", "For light polarised in the direction in which the crystal conducts best, the ε₂ of the transitions between bands is already over 1 at 0.3 eV, the lowest energy that is looked at, so no onset is given.", "At 633 nm, depending on the polarisation, the reflectance runs from 67 to 74%, a contrast of 7 points.", "The absorption of a small sphere of it in water has no strong, clear peak between 0.5 and 5 eV, but rises to 97 μm² per μm³ by 5 eV. The sphere's plasmon needs ε₁ near −3.5 and a small ε₂.", "From 5.85 eV to 6.52 eV, ε₁ is negative for one polarisation and positive for another, and that is the widest of several such stretches. But to count as hyperbolic it has to be larger in size than ε₂ in both, and no such range is 0.05 eV wide. Within that stretch it comes nearest at 5.93 eV, where ε is −0.21 + 4.3i perpendicular to the ab plane and 0.19 + 4.0i along a."]}, "run_times": {"this_property": ["r²SCAN single point with independent-particle optics (12 atoms, 336 k-points, 168-point k-mesh for the optics, 208 bands, k·p interpolation between the k-points): 90 s on 16 vCPUs (Intel Xeon)."]}}